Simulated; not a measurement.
{"formula": "C12H12Br4CuN2", "space_group": "P-1", "property": "electric field gradients and quadrupole couplings", "method": {"name": "r²SCAN+rVV10", "program": "dft", "known_error": "In our tests on 74 crystals, none a known magnet or with a U, 83 quadrupole couplings lay typically 10% from the measured ones, but small ones can be far off, and in four salts with nearly degenerate d orbitals Fe's Mössbauer splittings were mostly 1.6 to 3 times too large."}, "notes": ["The gradients are for atoms at rest. Vzz is the tensor's principal value of largest size. A coupling is the size of eQVzz/h, for the isotope's tabulated quadrupole moment Q (Stone, IAEA, INDC(NDS)-0833, 2021). A site's number counts its element's sites in the structure's order.", "The gradients are those of the magnetic state, whose order, uneven filling of the orbitals or slight distortion can give a site a gradient or an asymmetry that the structure's symmetry forbids. Where it makes a site's atoms differ, the largest is given. An NQR line leaves out the hyperfine field of that order, which would split it.", "Our tests had no ²H, and no ¹⁴N in a molecule. Where water or a CH₃, NH₃ or NH₄ group turns, a measured coupling is an average, and can be far smaller.", "The remaining notes are on the crystal's structure and ground state.", "r²SCAN binds monovalent Cu in halides too weakly against divalent Cu and the metal, by 0.3 to 0.5 eV for each Cu atom in our tests against measurement. So it makes the real CuCl, CuBr and CuI unstable, and halides with less Cu too stable.", "Without a U, the gap in r²SCAN+rVV10 of a compound with moments on an open d shell can be several times too narrow.", "r²SCAN+rVV10 can choose the wrong magnetic order, or give one to a crystal that really has none."], "caution": "The crystal's structure or ground state is in some doubt; see the notes after the results.", "structure": {"cell": {"a": 6.305, "b": 7.347, "c": 9.439, "alpha": 104.86, "beta": 88.97, "gamma": 115.8}, "sites": [["N", "2i", 0.1148, 0.1428, 0.8448], ["H", "2i", 0.0821, 0.7241, 0.5654], ["H", "2i", 0.2788, 0.9673, 0.5357], ["H", "2i", 0.2799, 0.7348, 0.4279], ["H", "2i", 0.3109, 0.4452, 0.5531], ["H", "2i", 0.3916, 0.5102, 0.2506], ["H", "2i", 0.4654, 0.2842, 0.9328], ["Cu", "1a", 0, 0, 0], ["C", "2i", 0.0171, 0.2232, 0.6305], ["C", "2i", 0.0412, 0.8803, 0.2593], ["C", "2i", 0.1646, 0.8019, 0.4812], ["C", "2i", 0.2565, 0.3579, 0.6349], ["C", "2i", 0.3448, 0.2721, 0.8464], ["C", "2i", 0.4218, 0.3833, 0.7427], ["Br", "2i", 0.0712, 0.7062, 0.8628], ["Br", "2i", 0.361, 0.0614, 0.2457]], "relaxed_in": "r²SCAN+rVV10", "starting_structure": "a measured one from the Crystallography Open Database"}, "values": {"sites": {"N": {"Vzz_1e21_V_per_m2": -5.35, "asymmetry": 0.13, "isotope": "14N", "quadrupole_coupling_size_MHz": 2.64, "highest_NQR_line_MHz": 2.07}, "H1": {"Vzz_1e21_V_per_m2": 2.71, "asymmetry": 0.05, "isotope": "2H", "quadrupole_coupling_size_MHz": 0.188, "highest_NQR_line_MHz": 0.143}, "H2": {"Vzz_1e21_V_per_m2": 2.79, "asymmetry": 0.03, "isotope": "2H", "quadrupole_coupling_size_MHz": 0.193, "highest_NQR_line_MHz": 0.146}, "H3": {"Vzz_1e21_V_per_m2": 2.79, "asymmetry": 0.03, "isotope": "2H", "quadrupole_coupling_size_MHz": 0.193, "highest_NQR_line_MHz": 0.146}, "H4": {"Vzz_1e21_V_per_m2": 2.85, "asymmetry": 0.06, "isotope": "2H", "quadrupole_coupling_size_MHz": 0.197, "highest_NQR_line_MHz": 0.151}, "H5": {"Vzz_1e21_V_per_m2": 2.73, "asymmetry": 0.05, "isotope": "2H", "quadrupole_coupling_size_MHz": 0.189, "highest_NQR_line_MHz": 0.144}, "H6": {"Vzz_1e21_V_per_m2": 2.75, "asymmetry": 0.09, "isotope": "2H", "quadrupole_coupling_size_MHz": 0.19, "highest_NQR_line_MHz": 0.147}, "Cu": {"Vzz_1e21_V_per_m2": -3.99, "asymmetry": 0.14, "Vzz_axis": "at 89° to its shortest bond (to N)", "isotope": "63Cu", "quadrupole_coupling_size_MHz": 21.2, "highest_NQR_line_MHz": 10.6}, "C1": {"Vzz_1e21_V_per_m2": 2.71, "asymmetry": 0.3}, "C2": {"Vzz_1e21_V_per_m2": -2.22, "asymmetry": 0.66}, "C3": {"Vzz_1e21_V_per_m2": 1.11, "asymmetry": 0.56}, "C4": {"Vzz_1e21_V_per_m2": 3.39, "asymmetry": 0.18}, "C5": {"Vzz_1e21_V_per_m2": -2.88, "asymmetry": 0.8}, "C6": {"Vzz_1e21_V_per_m2": 3.11, "asymmetry": 0.14}, "Br1": {"Vzz_1e21_V_per_m2": 28.3, "asymmetry": 0.27, "isotope": "79Br", "quadrupole_coupling_size_MHz": 212, "highest_NQR_line_MHz": 107}, "Br2": {"Vzz_1e21_V_per_m2": 74.5, "asymmetry": 0.1, "isotope": "79Br", "quadrupole_coupling_size_MHz": 556, "highest_NQR_line_MHz": 279}}}, "ground_state": {"method": "r²SCAN+rVV10", "program": "dft", "energy_above_hull_meV_per_atom": 237, "magnetic_order": "ferromagnetic", "kind_of_order_is_decided_in_this_method": false}, "notes_on_the_results": {"notes": ["By Löwdin's projections, Cu's d orbitals hold 9.43 electrons, and dxy + dx²−y² − (dxz + dyz)/2 − dz² is −0.47, with z along the axis of Vzz. These counts move charge from anions to cations, so they compare only between sites with like neighbours, and to about 0.03 electron. A positive imbalance makes Vzz more positive, but uneven p orbitals, which aren't counted, often outweigh it.", "The remaining notes are on the crystal's structure and ground state.", "The magnetic order is undecided, since the lowest states are too close to rank with confidence.", "The gap depends on the order: in r²SCAN+rVV10 and on the same k-points, another state, with opposed spins and no net moment, has a gap that is 0.08 eV wider."]}, "run_times": {"this_property": ["r²SCAN+rVV10 single point with electric field gradients (31 atoms, 120 k-points, spin-polarised): 35 s on 16 vCPUs (AMD EPYC).", "r²SCAN+rVV10 single point (31 atoms, 120 k-points, spin-polarised): 59 s on 16 vCPUs (AMD EPYC).", "Together these used 25 vCPU-minutes."]}}